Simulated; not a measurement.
{"formula": "MnSn2SbO8", "space_group": "Cmmm", "property": "band gap", "method": {"name": "HSE06, without phonons or spin–orbit coupling, but for the values that name the coupling", "program": "dft", "known_error": "In our tests on 44 magnetic insulators of 3d metals, HSE06 missed the measured gap, mostly an edge of absorption, by 0.7 eV on average, and was usually too wide."}, "notes": ["Whether the gap is direct is judged in the zone of the magnetic cell, which is twice as large as the crystal's primitive cell and folds its bands.", "That is with the moments along c, and is only an estimate, since a magnet's band edges may be other states in the two methods.", "The remaining notes are on the crystal's structure and ground state.", "r²SCAN+U can choose the wrong magnetic order, or give one to a crystal that really has none."], "structure": {"cell": {"a": 6.518, "b": 6.628, "c": 6.387}, "sites": [["Mn", "2a", 0, 0, 0], ["Sn", "4l", 0, 0.5, 0.2464], ["Sb", "2d", 0, 0, 0.5], ["O", "4g", 0.2959, 0, 0], ["O", "4h", 0.3023, 0, 0.5], ["O", "8n", 0, 0.1915, 0.2607]], "relaxed_in": "r²SCAN+U (U = 1.7 eV on Mn)", "starting_structure": "a calculated one from the Alexandria database"}, "values": {"band_gap_eV": 2.47, "gap_type": "indirect", "least_direct_gap_eV": 2.6, "band_gap_with_spin_orbit_eV": 2.47, "sizes_of_the_largest_moments_within_atomic_spheres_μB": {"Mn": 3.36}}, "ground_state": {"method": "r²SCAN+U", "program": "dft", "energy_above_hull_meV_per_atom": 18, "band_gap_eV": 1.05, "band_gap_with_spin_orbit_eV": 1.05, "magnetic_order": "antiferromagnetic"}, "notes_on_the_results": {"notes": ["Spin–orbit coupling doesn't change the gap in r²SCAN+U on this structure, and so is taken not to change HSE06's."]}, "run_times": {"this_property": ["HSE06 single point with band energies (24 atoms, 30 k-points, bands at 5 k-points, spin-polarised): 50 s on 16 vCPUs (AMD EPYC)."]}}